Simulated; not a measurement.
{"formula": "LaY2Cu2Al7", "space_group": "R-3m", "property": "surface energy and work function", "of": {"face": "(1 0 -1 1)", "termination": "half a plane of La, with Al at 0.34 Å beneath it as cut"}, "method": {"name": "r²SCAN on a slab", "program": "dft", "known_error": "In our r²SCAN tests, work functions were 0.2 eV too low on average and up to 0.7 (37 faces of 16 crystals), and five elements' mean surface energies within 21% of measurement; compounds' are untested."}, "notes": ["The surface stress is rough: in our test on one face of a metal, it went from 0.8 to 1.9 N/m with the mesh and the thickness.", "The cut leaves half of one plane on each side, and a face that ends in a whole plane can have very different values.", "The slab is bare and stoichiometric. A learned potential (PET-OMat) chose its cut and starting positions, from which r²SCAN relaxed it. A reconstruction may have been missed, and no other thickness was tried."], "structure": {"cell": {"a": 5.531, "c": 25.616}, "sites": [["La", "3a", 0, 0, 0], ["Y", "6c", 0, 0, 0.1421], ["Cu", "6c", 0, 0, 0.3354], ["Al", "3b", 0, 0, 0.5], ["Al", "18h", 0.1637, 0.8363, 0.254]], "relaxed_in": "r²SCAN", "starting_structure": "a calculated one from the Open Quantum Materials Database", "slab": {"atoms": 72, "thickness_A": 14.1, "surface_cell": {"a": 9.12, "b": 11.06, "gamma": 72.3}}}, "values": {"surface_energy_J_per_m2": 1.47, "work_function_eV": 3.11, "tensile_surface_stress_averaged_over_directions_N_per_m": 1.6, "outer_atoms_move_out_from_slab_middle_A": {"La": -0.22}}, "ground_state": {"method": "r²SCAN", "program": "dft", "energy_above_hull_meV_per_atom": 0, "magnetic_order": "none"}, "notes_on_the_results": {"notes": ["The cut breaks 16.7 Y–Al (3.20 to 3.27 Å), 12.5 La–Al (3.43 Å), 8.3 Al–Al (2.72 Å), 6.2 La–Cu (3.19 Å), 4.2 Cu–Al (2.61 Å), 4.2 Y–Y (3.43 Å), 2.1 Cu–Cu (3.19 Å) and 2.1 La–Y (3.64 Å) bonds per nm², for the two new faces together.", "Another cut of this face gives 1.39 J/m², as the mean of its two sides."]}, "run_times": {"this_property": ["The learned potential PET-OMat, first guess at the structure, which DFT may not use (12 atoms): 9 s on 4 vCPUs (Intel Xeon).", "The learned potential PET-OMat, screening and relaxations of candidate slabs, 4 runs (at most 112 atoms): from 35 s (1 face) to 3.9 min (12 faces) on 16 vCPUs, summing to 6.0 min.", "r²SCAN relaxation in a fixed cell, 5 runs (cell with vacuum): from 21 s (24 atoms, 49 k-points, 4 steps) to 1.8 min (72 atoms, 16 k-points, 5 steps) on 16 vCPUs (Intel Xeon), summing to 5.5 min.", "r²SCAN single point, 10 runs: from 17 s (24 atoms, 100 k-points, cell with vacuum) to 2.4 min (72 atoms, 30 k-points, cell with vacuum) on 16 vCPUs (Intel Xeon), summing to 9.8 min.", "Together these used 5.7 vCPU-hours.", "These runs were for 5 cuts of its faces together."]}}